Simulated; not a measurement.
{"formula": "PaOBr2", "space_group": "R3m", "property": "plasma frequency and Fermi velocity", "method": {"name": "r²SCAN+rVV10", "program": "The DFT code and BoltzTraP2 26.3.1", "known_error": "In our tests on 28 metals, its plasma frequencies missed the measured ones by 13% in the median and were mostly too high, most of all in the magnets Fe and FeSn, at 1.7 and 2.6 times the measured."}, "notes": ["BoltzTraP2 interpolated the bands from 14668 irreducible k-points. The sums over the Fermi surface are at 300 K, without spin–orbit coupling. The plasma frequency is Drude's, unscreened. All electrons are taken to have one mean free path λ, which isn't calculated. Correlations that make electrons heavier are left out.", "In reality an actinide's 5f bands are much changed by spin–orbit coupling and by correlation, which are left out, so these figures are only a rough guide wherever those bands reach the Fermi level.", "These are the figures of the magnetic order that is given, and can change much with that order.", "The remaining notes are on the crystal's structure and ground state.", "Few compounds of Pa have been made, so a missing competing phase is likelier than usual.", "A partly filled 5f shell has several states in r²SCAN, and a calculation can end in one that is up to 0.1 eV per atom above the lowest, with another gap and another ranking of the magnetic orders.", "r²SCAN+rVV10 can give a metal moments that are too large, or that the real one lacks, and can choose the wrong order."], "caution": "Some of these results are doubtful; see the notes after them.", "structure": {"cell": {"a": 3.834, "c": 22.302}, "sites": [["Pa", "3a", 0, 0, 0], ["O", "3a", 0, 0, 0.3333], ["Br", "3a", 0, 0, 0.5703], ["Br", "3a", 0, 0, 0.763]], "relaxed_in": "r²SCAN+rVV10", "starting_structure": "a calculated one from the Alexandria database"}, "values": {"plasma_frequency_eV": 0.29, "rms_fermi_velocity_1e5_m_per_s": 1.89, "resistivity_times_mean_free_path_1e-16_ohm_m2": null, "lowest_plasma_frequency_eV": 0.02, "highest_plasma_frequency_eV": 0.36, "resistivity_times_mean_free_path_along_best_axis_1e-16_ohm_m2": 780, "resistivity_times_mean_free_path_along_worst_axis_1e-16_ohm_m2": null, "spin_polarisation_of_current_percent": 100}, "ground_state": {"method": "r²SCAN+rVV10", "program": "dft", "energy_above_hull_meV_per_atom": 0, "magnetic_order": "ferromagnetic", "kind_of_order_is_decided_in_this_method": false}, "notes_on_the_results": {"notes": ["The plasma frequency is 0.36 eV in the ab plane and 0.02 along c, with a root mean square of 0.29.", "The resistivity times λ is 780 × 10⁻¹⁶ Ω m² in the ab plane and over 100000 along c, with a harmonic mean of 1200. A product of over 999 isn't given as a value, since it is only rough, and the k-mesh's noise can make it far too low.", "The mean plasma frequency is 0.29 eV for the majority spin and 0.00 eV for the minority spin, which add in squares. In these sums the two spins have 0.02 and 0.00 states per eV and atom. With one relaxation time, the current's spin polarisation is 100%, in favour of the majority spin.", "These figures aren't quite converged: between the two densest k-meshes that were used, the lowest, the middle and the highest plasma frequency differ by 0.00, 0.02 and 0.02 eV, and their root mean square by 6%.", "A plasma frequency under 0.2 eV may be mostly the k-mesh's noise.", "In this method it has few carriers, whose number rests on a slight overlap of the bands, so these figures are only rough.", "The remaining notes are on the crystal's structure and ground state.", "The ground state's moments on protactinium are the spins alone, without the orbital moments that spin–orbit coupling brings. The real moments on protactinium, and their order, may be quite different, or they may vanish.", "The magnetic order is undecided, since the lowest states are too close to rank with confidence.", "r²SCAN puts the filled 5f levels of protactinium too high and the empty ones too low, which can close a gap, and then makes its magnetic order unreliable. Such salts are usually insulators, so the real crystal may well have a gap.", "Spin–orbit coupling takes the ground state's density of states at the Fermi level from 0.05 to 0.11 per eV per atom."]}, "run_times": {"this_property": ["r²SCAN+rVV10 single point with band energies (4 atoms, 400 k-points, bands at 98 k-points, spin-polarised): 32 s on 4 vCPUs (Intel Xeon).", "r²SCAN+rVV10 single point with band energies, 19 runs (4 atoms, 400 k-points, spin-polarised): from 11 s (bands at 320 k-points) to 66 s (bands at 1,482 k-points) on 16 vCPUs, summing to 11 min.", "BoltzTraP2, band interpolation and Boltzmann transport, 4 runs (4 atoms, 3 bands): from 2 s (98 irreducible k-points) to 13 s (1,572 irreducible k-points) on 4 vCPUs (AMD EPYC), summing to 23 s.", "BoltzTraP2, band interpolation and Boltzmann transport, 2 runs (4 atoms, 3 bands): 65 s (4,446 irreducible k-points) and 13 min (14,668 irreducible k-points) on 32 vCPUs.", "Together these used 10 vCPU-hours."]}}